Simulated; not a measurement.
{"molecule": "InMe(Me-amd)", "what": "The cross section and rate for the ionisation of (N,N'-dimethylacetamidinato)(methyl)indium by electrons, with its polarisability, in the gas", "formula": "C5H12InN2", "ligands": {"Me": "methyl", "Me-amd": "N,N'-dimethylacetamidinato"}, "about": "Each species is calculated as one molecule in vacuum, in its lowest form found. Molecules are chosen to fill series, and some have never been made.", "series": ["The ions of MMe(Me-amd), in the gas", "The ions of InMeX, in the gas", "The ions of InMeₙ(Me-amd), in the gas"], "method": {"structure": "The lowest form found of the neutral, a doublet, from starts that the learned potential OrbMol-v2 proposed. It was relaxed in ωB97X-D3(BJ), in PySCF.", "cross_section": "The binary-encounter-Bethe (BEB) model of Kim and Rudd (Phys. Rev. A 50, 3954), a formula with no fitted constant, on the binding and kinetic energies of Hartree–Fock orbitals from PySCF 2.15.1. Those are in def2-TZVP. The level with the largest share (99%) of the orbital that ωB97X-D3(BJ)'s ion lacks is moved to ωB97M-V's vertical ionisation energy, as is any that lies above that, and the others keep Hartree–Fock's energies, which are often too deep. The rates depend strongly on those levels, so they're rougher than the peak. It's the total over all the ions that a collision gives, but leaves out excitation followed by autoionisation. Orbitals of like energies are listed together. Atoms beyond Ne have that basis uncontracted, and SBKJC core potentials, after Huo and Kim (Chem. Phys. Lett. 319, 576). Ionisation from those cores is left out.", "on_G₀W₀'s_levels": "The same sum, on ωB97X-D3(BJ)'s orbitals in that basis, with their binding energies from PySCF's G₀W₀ (density-fitted, by analytic continuation), and with no level moved. Each estimates a band of the photoelectron spectrum, without spin–orbit coupling, though beyond about 20 eV a real band often breaks up into satellites. Levels that DFT puts deeper than 40 eV only keep DFT's energies, and are marked so. A level's make-up is Löwdin's, in the free atoms' orbitals. Each spin has levels of its own, which only roughly stand for the ion's multiplets.", "dipole_and_polarisability": "ωB97M-V without its VV10 term, in PySCF, with all electrons in x2c-TZVPPall and diffuse functions. The polarisability is the electronic part alone, from the dipole in small static fields."}, "checks_against_measurements": ["On 13 measured peak cross sections of main-group molecules (etchants, CO2 and halides of Si, Ga, Ge and Sn), BEB on Hartree–Fock's levels is off by a mean of 1.54 Å² (20.6%), and it misses the limits that were set beforehand (20% in values, 50% in their differences, and 85% of those with the right sign). Its mean signed error is -9.8%, and its largest is 3.71 Å². Its differences between related molecules are 38% off, and 10 of the 11 that are clearly not zero have the right sign. On those 13, BEB on G₀W₀'s levels is off by 22.7%, and misses the limits too. On 7 more (alcohols, oxides of nitrogen and C2H2), which are too few to judge, the two are off by 12.5% and 20.6%, or 16.1% and 19.5% with a rough value for SiMe4.", "The rates, and the cross sections away from the peak, aren't checked.", "On 240 measured photoelectron bands up to 20 eV, of 50 small closed-shell molecules with no metal (matched in order), G₀W₀ is off by a mean of 0.24 eV (1.6%) and at most 1.0 eV, which passes the limit of 3% that was set beforehand. On 58 measured first bands of closed shells, many with heavy atoms, G₀W₀ is off by a mean of 0.15 eV (1.3%) and at most 0.5 eV, which passes the limit of 3% that was set beforehand. Radicals' aren't checked.", "On 16 measured polarisabilities (of hydrides, halides, three metallocenes and OsO4), ωB97M-V is off by a mean of 0.31 Å³ (3.6%), which passes the limit of 6% that was set beforehand, as do its trends. It had no case like this one, so this counts as unchecked."], "vertical_ionisation_energy_eV": {"ωB97M-V": 6.48, "PBE0-D3(BJ)": 6.45, "r²SCAN-D4": 6.49, "B2GP-PLYP-D3(BJ)": 6.43, "CCSD(T)": 6.47}, "Hartree–Fock_orbitals_[binding_eV,kinetic_eV,electrons]": [[7.0, 22.4, 1, "moved to the ionisation energy"], [8.7, 44.4, 2], [9.5, 33.9, 1], [10.4, 37.8, 1], [11.7, 46.2, 2], [12.5, 34.1, 3], [13.1, 30.2, 1], [14.2, 25.7, 4], [14.6, 35.9, 2], [15.0, 33.9, 2], [15.4, 28.4, 4], [15.8, 26.6, 2], [17.0, 26.1, 2], [17.8, 34.6, 4], [19.3, 41.4, 2], [23.8, 43.5, 2], [24.0, 40.8, 2], [25.8, 55.9, 2], [26.9, 118.6, 7], [27.0, 95.3, 3], [27.3, 54.5, 1], [27.3, 65.6, 1], [31.3, 50.8, 2], [34.4, 48.9, 2], [96.3, 89.6, 6], [143.5, 59.7, 2], [306.1, 436.0, 10], [422.5, 601.8, 4]], "BEB_cross_section_Å²": {"8 eV": 0.36, "10 eV": 1.03, "12 eV": 1.93, "15 eV": 3.72, "20 eV": 7.98, "30 eV": 14.3, "50 eV": 19.9, "70 eV": 21.2, "100 eV": 20.7, "200 eV": 16.7, "500 eV": 9.99, "1000 eV": 6.12}, "its_peak": {"eV": 76, "Å²": 21.2}, "BEB_rate_coefficient_for_Maxwellian_electrons_m³_per_s": {"kT = 2 eV": {"value": 1.3e-15, "with_the_methods'_highest_and_lowest_ionisation_energies": [1.3e-15, 1.3e-15]}, "kT = 3 eV": {"value": 6.6e-15, "with_the_methods'_highest_and_lowest_ionisation_energies": [6.6e-15, 6.7e-15]}, "kT = 5 eV": {"value": 3.3e-14, "with_the_methods'_highest_and_lowest_ionisation_energies": [3.3e-14, 3.3e-14]}, "kT = 10 eV": {"value": 1.5e-13, "with_the_methods'_highest_and_lowest_ionisation_energies": [1.5e-13, 1.5e-13]}}, "on_G₀W₀'s_levels": {"G₀W₀_levels_[binding_eV,kinetic_eV,electrons,make-up]": [[6.7, 25.4, 1, "38% In 5p, 29% In 5s"], [7.9, 46.4, 2, "86% N 2p"], [9.0, 37.9, 1, "49% C 2p, 25% N 2p"], [9.5, 40.2, 1, "48% C 2p, 29% N 2p"], [10.4, 48.1, 2, "58% N 2p"], [11.5, 34.8, 2, "41% C 2p, 34% N 2p"], [11.7, 31.7, 1, "39% C 2p, 26% In 5s"], [12.2, 29.4, 1, "40% C 2p, 35% In 5s"], [13.4, 26.5, 4, "58% C 2p, 38% H 1s"], [13.6, 36.1, 2, "54% C 2p, 26% H 1s"], [14.0, 35.7, 2, "52% C 2p, 29% H 1s"], [14.4, 29.1, 4, "59% C 2p, 32% H 1s"], [14.7, 27.2, 2, "55% C 2p, 31% H 1s"], [15.6, 26.6, 2, "56% C 2p, 20% H 1s"], [16.2, 33.0, 1, "50% C 2p, 24% N 2p"], [16.2, 35.5, 3, "48% C 2p, 26% N 2p"], [17.2, 42.0, 2, "36% C 2p"], [21.1, 46.7, 4, "36% C 2s, 32% H 1s"], [22.6, 88.8, 2, "58% In 4d"], [23.2, 118.6, 6, "97% In 4d"], [23.3, 104.7, 2, "83% In 4d"], [23.4, 69.8, 2, "40% In 4d, 24% C 2s"], [23.7, 41.5, 2, "48% C 2s, 25% H 1s"], [26.4, 51.1, 2, "43% N 2s, 25% C 2p"], [29.0, 49.6, 2, "40% N 2s, 33% C 2s"], [84.0, 89.9, 6, "100% In 4p", "DFT's"], [127.1, 60.5, 2, "99% In 4s", "DFT's"], [280.0, 435.5, 10, "99% C 1s", "DFT's"], [391.4, 601.3, 4, "100% N 1s", "DFT's"]], "BEB_cross_section_Å²": {"8 eV": 0.301, "10 eV": 1.17, "12 eV": 2.32, "15 eV": 4.74, "20 eV": 9.82, "30 eV": 17.1, "50 eV": 23.0, "70 eV": 24.2, "100 eV": 23.6, "200 eV": 18.8, "500 eV": 11.2, "1000 eV": 6.82}, "its_peak": {"eV": 73, "Å²": 24.3}, "BEB_rate_coefficient_for_Maxwellian_electrons_m³_per_s": {"kT = 2 eV": 1.4e-15, "kT = 3 eV": 7.9e-15, "kT = 5 eV": 4e-14, "kT = 10 eV": 1.8e-13}, "agreement": "Its first level, at 6.65 eV, is 3% above ωB97M-V's vertical ionisation energy. Its peak is 14% above that on Hartree–Fock's levels, and its rate at kT = 3 eV is 19% above theirs."}, "in_ωB97M-V": {"dipole_moment_D": 2.47, "mean_polarisability_Å³": 19.0}, "atoms_in_ωB97X-D3(BJ)_Å": "In 0.000 0.000 0.000; C 1.438 0.402 -1.590; H 1.463 -0.433 -2.306; H 2.432 0.521 -1.131; H 1.170 1.322 -2.130; C 1.380 -2.485 2.042; N 0.954 -1.160 1.656; C 1.065 -0.095 2.436; C 1.657 -0.115 3.822; N 0.600 1.022 1.891; C 0.620 2.289 2.583; H 2.467 -2.546 2.241; H 0.850 -2.864 2.935; H 1.164 -3.182 1.219; H 2.480 0.612 3.891; H 0.894 0.187 4.557; H 2.037 -1.106 4.098; H 0.166 3.058 1.940; H 1.646 2.629 2.822; H 0.045 2.272 3.528", "run_times": ["ωB97X-D3(BJ) relaxations of a neutral species, with its vibrations, and its single points in four functionals and with spin–orbit coupling, and its ions at that structure, its Hartree–Fock orbitals and its dipole in small fields, in PySCF (20 atoms): 1,713 s on 8 vCPUs (AMD EPYC).", "ωB97X-D3(BJ) single points of a neutral and its cation, with the neutral's Hartree–Fock orbitals and G0W0 levels, in PySCF (20 atoms): 232 s on 8 vCPUs (AMD EPYC)."]}